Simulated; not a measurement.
{"formula": "Ca3Ni4Zn2", "space_group": "C2/m", "property": "electric field gradients and quadrupole couplings", "method": {"name": "r²SCAN", "program": "our DFT code", "known_error": "In our tests on 74 crystals, 83 quadrupole couplings of various elements lay typically 10% from the measured ones, and within 25% four times in five, though small ones can be far off."}, "notes": ["The gradients are for atoms at rest. Vzz is the tensor's principal value of largest size. A coupling is the size of eQVzz/h, for the isotope's tabulated quadrupole moment Q (Stone, IAEA, INDC(NDS)-0833, 2021). A site's number counts its element's sites in the structure's order."], "caution": "Some of these results are doubtful; see the notes after them.", "structure": {"cell": {"a": 10.156, "b": 4.116, "c": 8.049, "beta": 102.2}, "sites": [["Ca", "2a", 0, 0, 0], ["Ca", "4i", 0.3756, 0, 0.6227], ["Ni", "4i", 0.0857, 0, 0.6343], ["Ni", "4i", 0.2498, 0, 0.9175], ["Zn", "4i", 0.3226, 0, 0.2248]], "relaxed_in": "r²SCAN", "starting_structure": "a calculated one from the Alexandria database"}, "values": {"sites": {"Ca1": {"Vzz_1e21_V_per_m2": -4.08, "asymmetry": 0.13, "isotope": "43Ca", "quadrupole_coupling_size_MHz": 4.03, "highest_NQR_line_MHz": 0.861}, "Ca2": {"Vzz_1e21_V_per_m2": -2.92, "asymmetry": 0.66, "isotope": "43Ca", "quadrupole_coupling_size_MHz": 2.88, "highest_NQR_line_MHz": 0.589}, "Ni1": {"Vzz_1e21_V_per_m2": -2.56, "asymmetry": 0.53, "isotope": "61Ni", "quadrupole_coupling_size_MHz": 10.0, "highest_NQR_line_MHz": 5.24}, "Ni2": {"Vzz_1e21_V_per_m2": 2.48, "asymmetry": 0.39, "isotope": "61Ni", "quadrupole_coupling_size_MHz": 9.71, "highest_NQR_line_MHz": 4.98}, "Zn": {"Vzz_1e21_V_per_m2": 7.33, "asymmetry": 0.56, "Vzz_axis": "at 88° to its shortest bond (to Ni)", "isotope": "67Zn", "quadrupole_coupling_size_MHz": 21.6, "highest_NQR_line_MHz": 6.15}}}, "ground_state": {"method": "r²SCAN", "program": "our DFT code", "energy_above_hull_meV_per_atom": 0, "magnetic_order": "none"}, "notes_on_the_results": {"notes": ["The gradient at Ni1 and Ni2 is less sure than the known error says. In our repeats of gradients over 0.3 × 10²¹ V/m² that passed our other checks, our DFT code's and VASP's sizes differed by over a quarter at 17 of 48 sites of Ni and 12 of 44 of Ir, against 4% of all others.", "At Ca1, Ca2, Ni1 and Ni2, a coarser mesh of k-points may change the gradient by up to a quarter, or by 0.04 × 10²¹ V/m² where it is small."]}, "run_times": {"this_property": ["Our DFT code, r²SCAN single point with electric field gradients, 2 runs (9 atoms): 29 s (1,280 k-points) and 37 s (2,400 k-points) on 16 vCPUs (AMD EPYC)."]}}